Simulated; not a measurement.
{"formula": "Ga4Al5", "space_group": "Cmmm", "property": "relaxed structure and formation energy", "method": {"name": "r²SCAN", "program": "dft", "known_error": "On alloys and other crystals with few anions or none in our tests, it missed measured formation enthalpies by 0.05 eV per atom and volumes by 1.5% on average. Its competing phases and elements may have used any of our builds. Put on one zero, their energies agreed within 0.13 meV per atom in nine of ten, but about one magnetic run in fifty ended in another state."}, "notes": ["The hull is built from a list of measured and predicted phases of these elements, in the same method. Most of those were relaxed by a learned potential and then loosely by DFT, which in a few left the potential's cell as it was.", "The states at the Fermi level are averaged over about 0.1 eV.", "A label such as Al1 counts that element's sites, in the structure's order.", "The formation energy is relative to α-Ga and fcc Al."], "structure": {"cell": {"a": 8.683, "b": 12.533, "c": 2.8}, "sites": [["Ga", "8p", 0.1684, 0.3435, 0], ["Al", "2c", 0.5, 0, 0.5], ["Al", "4h", 0.1643, 0, 0.5], ["Al", "4i", 0, 0.1588, 0]], "relaxed_in": "r²SCAN", "before_relaxation": {"source": "a calculated one from the Alexandria database", "space_group": "C2/m", "cell": {"a": 13.71, "b": 8.353, "c": 2.792, "beta": 97.44}, "sites": [["Ga", "8j", 0.1624, 0.166, 0.5565], ["Al", "2a", 0, 0, 0], ["Al", "4g", 0, 0.3343, 0], ["Al", "4i", 0.3396, 0, 0.4054]]}}, "values": {"formation_energy_eV_per_atom": 0.074, "energy_above_hull_meV_per_atom": 74, "cohesive_energy_eV_per_atom": 3.18, "band_gap_eV": 0.0, "states_at_fermi_level_per_eV_per_atom": 0.37, "unenhanced_sommerfeld_coefficient_mJ_per_K2_per_mol_of_atoms": 0.87, "density_g_per_cm3": 4.51, "volume_Å3_per_atom": 16.93, "magnetic_order": "none", "dimensions_of_bonding": 3, "is_polar": false, "nearest_neighbours_Å": {"Ga–Al": 2.74, "Al–Al": 2.8}, "neighbours": {"Ga": "6 Al at 2.74 to 2.88 Å and 4 Ga (1 at 2.74, 2 at 2.80 and 1 at 2.92 Å)", "Al1": "4 Al (2 at 2.80 and 2 at 2.92 Å) and 8 Ga at 2.82 Å [cuboctahedron]", "Al2": "8 Al at 2.80 to 2.92 Å and 4 Ga at 2.81 Å [cuboctahedron]", "Al3": "4 Ga (2 at 2.74 and 2 at 2.88 Å) and 6 Al (2 at 2.80 and 4 at 2.82 Å)"}, "lowest_mixture_of_other_formulas": [{"formula": "Al", "share_of_atoms": 0.556}, {"formula": "Ga", "share_of_atoms": 0.444}], "energy_above_that_mixture_meV_per_atom": 74}, "notes_on_the_results": {"notes": ["DFT reaches this structure both by itself and after a learned potential has taken the relaxation's first steps. No distortion of lower symmetry was looked for, except any that an order of spins or orbitals brings, so the crystal may be unstable against one.", "The crystal's relaxation began in space group C2/m with 9 atoms in the primitive cell, and ended within 0.03 Å of the higher symmetry of space group Cmmm.", "No other structure of this formula was found to lie lower.", "No moments survive from a start with parallel spins."]}, "run_times": {"relaxation_and_ground_state": ["The learned potential PET-MAD, first guess at the structure, which DFT may not use (9 atoms): 12 s on 4 vCPUs (AMD EPYC).", "r²SCAN single point, 3 runs (9 atoms): from 9 s (64 k-points, spin-polarised) to 10 s (216 k-points, light settings) on 4 vCPUs (AMD EPYC), summing to 29 s.", "r²SCAN single point, 2 runs (9 atoms): 7 s (576 k-points) and 7 s (216 k-points, spin-polarised, light settings) on 16 vCPUs (AMD EPYC).", "r²SCAN relaxation, 4 runs (9 atoms): from 11 s (240 k-points, 8 steps) to 17 s (240 k-points, 18 steps) on 16 vCPUs (AMD EPYC), summing to 52 s.", "r²SCAN relaxation (9 atoms, 96 k-points, 10 steps): 16 s on 4 vCPUs (AMD EPYC).", "r²SCAN single point with band energies (9 atoms, 336 k-points, bands at 402 k-points): 15 s on 16 vCPUs (AMD EPYC).", "Together these used 25 vCPU-minutes."]}}